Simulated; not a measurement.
{"formula": "Sr4P2O", "space_group": "I4/mmm", "property": "quasiparticle band gap", "method": {"name": "G₀W₀ from r²SCAN, without phonons or spin–orbit coupling, but for the values that name the coupling", "program": "dft", "known_error": "In our tests on 25 oxides such as SnO₂, CaO and LaAlO₃, G₀W₀ from r²SCAN missed 12 measured band gaps by 0.4 eV on average, either way, and lay 0.3 above 13 edges of absorption."}, "notes": ["For the gap with spin–orbit coupling, each band edge is moved as the coupling moves it in r²SCAN.", "The DFT code gives the quasiparticle levels, and our own scripts extrapolate them in plane waves and k-points and interpolate them onto a denser mesh of k-points.", "Coordinates of k are in the reciprocal axes of the conventional cell."], "values": {"band_gap_eV": 2.42, "gap_type": "indirect, but nearly direct", "valence_top_at": "Γ", "conduction_bottom_at": "zone-boundary point k = (0, 0, 1)", "least_direct_gap_eV": 2.49, "least_direct_gap_at": "zone-boundary point k = (0, 0, 1)", "numerical_error_eV": 0.07, "quasiparticle_weight_at_valence_top": 0.75, "quasiparticle_weight_at_conduction_bottom": 0.79, "gap_between_the_same_states_in_r²SCAN_eV": 1.55, "gap_between_the_same_states_with_bare_exchange_eV": 7.3, "band_gap_with_spin_orbit_eV": 2.41, "least_direct_gap_with_spin_orbit_eV": 2.47}, "structure": {"cell": {"a": 4.785, "c": 15.935}, "sites": [["Sr", "4c", 0, 0.5, 0], ["Sr", "4e", 0, 0, 0.1748], ["P", "4e", 0, 0, 0.3647], ["O", "2a", 0, 0, 0]], "relaxed_in": "r²SCAN+rVV10", "starting_structure": "a calculated one from the Materials Project"}, "ground_state": {"method": "r²SCAN+rVV10", "program": "dft", "energy_above_hull_meV_per_atom": 0, "band_gap_eV": 1.52, "magnetic_order": "none"}, "notes_on_the_results": {"notes": ["G₀W₀ starts from r²SCAN without rVV10, whose gap on this structure is 1.55 eV.", "On 32 k-points, with the screening and the empty bands cut off at 100 eV, G₀W₀'s gap is an unconverged 2.20 eV. Extrapolating the mesh, from 18 and 32 points, changes that by +0.06 eV. Extrapolating the basis, by runs with harder PAW files and cutoffs of up to 260 eV on a coarser mesh, and by a remainder that is fitted to higher cutoffs in small cells, changes it by +0.16 eV. The numerical error is about ±0.07 eV, mostly from the k-mesh.", "Spin–orbit coupling changes r²SCAN's gap by under 0.02 eV."]}, "run_times": {"this_property": ["G₀W₀@r²SCAN quasiparticle energies with their ground state, 2 runs (7 atoms, 442 bands, 100 eV screening cutoff): 12 s (18 k-points) and 16 s (32 k-points) on 4 vCPUs (AMD EPYC).", "G₀W₀@r²SCAN quasiparticle energies with their ground state, 3 runs (7 atoms, 2×2×2 k-mesh): from 8 s (442 bands, 100 eV screening cutoff) to 22 s (906 bands, 165 eV screening cutoff) on 4 vCPUs (AMD EPYC), summing to 43 s.", "G₀W₀@r²SCAN quasiparticle energies with their ground state (7 atoms, 2×2×2 k-mesh, 1,765 bands, 260 eV screening cutoff): 21 s on 16 vCPUs (AMD EPYC).", "r²SCAN+rVV10 single point with band energies (7 atoms, 75 k-points, bands at 8 k-points): 6 s on 4 vCPUs (AMD EPYC 9R45).", "r²SCAN single point, 2 runs (7 atoms): 5 s (75 k-points) and 6 s (243 k-points) on 4 vCPUs (Intel Xeon).", "r²SCAN single point with band energies, 2 runs (7 atoms, 75 k-points): 3 s (bands at 6 k-points) and 8 s (bands at 39 k-points) on 4 vCPUs.", "r²SCAN+SOC single point with band energies (7 atoms, 75 k-points, with a search for the band edges over many further k-points): 10 s on 16 vCPUs (Intel Xeon).", "Together these used 15 vCPU-minutes."]}}